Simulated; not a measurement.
{"material": "amorphous Si₇₀Sr₂₁Al₉ oxynitride with 51% N", "family": "silicate glasses and oxynitrides", "design": {"base": "Si", "second": "Al", "second_percent": 9, "third": "Sr", "third_percent": 21, "fourth": null, "fourth_percent": 0, "nitrogen": 51}, "nominal_atomic_percent": {"Al": 3.77, "N": 29.67, "O": 28.5, "Si": 29.28, "Sr": 8.79}, "method": "One cell of this glass, which learned potentials quenched from the melt and DFT then relaxed. One cell's values scatter about the glass's. Springs kept the hot anions from pairing. So fast a quench leaves more disorder than a real glass has, and the composition may really crystallise or unmix. VASP then calculated the cells in r²SCAN+rVV10 at one k-point, without spin. A cell counts as relaxed if no force is over 0.15 eV/Å. A learned potential proposes how the ions follow a strain or a field, and directions in which it slides are pinned. That can leave one cell's modulus a fifth too high. The moduli are Voigt's averages, an upper bound. Neighbours are counted within 1.32 times the cation's usual distance to its three nearest anions, and their means are over the cations. The mean bond length averages each kind of bond's median. The formation energy is from the elements' crystals and molecules, whose runs had their own cutoff and k-meshes, with no correction. The electrons' responses are plain r²SCAN's. The spectrum is of independent electrons on a finer mesh, with the empty bands raised by HSE06's shift. Tauc's line is fitted where α is 30,000 to 200,000 per cm, and no gap is given where it ends well below the cells' lowest transitions. The index is at 633 nm, from ε∞ in a finite field, with that spectrum's dispersion.", "check_against_measurements": {"summary": "Against measurements on dense films and bulk glasses of oxides and oxynitrides, this method's mean error, and its root-mean-square error in a change, were: density 1% low and 5% (45 cases); Young's modulus 18% low and 21% (29 cases); index 1% high and 3% (34 cases); dielectric constant κ 3% low and 37% (76 cases); Tauc gap 13% low and 23% (31 cases, and 1 with no value). Over amorphous materials of all sorts, they were 1% high and 2% for 50 bond lengths, and 1% high and 13% for 53 coordination numbers. No formation energy or thermal conductivity was compared.", "properties": {"density": {"bar": "met", "least_change_taken_as_resolved": "12%"}, "Young's modulus": {"bar": "missed, with an error in a change of 21% (23% among films), against a bar of 11% and 64% for predicting no change", "least_change_taken_as_resolved": "26%"}, "refractive index": {"bar": "missed, with an error in a change of 4.1% among films, against a bar of 3.5% and 19% for predicting no change", "least_change_taken_as_resolved": "7%"}, "dielectric constant κ": {"bar": "missed, with an error in a change of 37% (45% among films), against a bar of 15% and 90% for predicting no change", "least_change_taken_as_resolved": "45%"}, "Tauc gap": {"bar": "missed, with an error in a change of 23%, against a bar of 9% and 39% for predicting no change", "least_change_taken_as_resolved": "26%"}, "mean bond length": {"bar": "missed, with an error in a change of 2.7% among films, against a bar of 2% and 22% for predicting no change", "least_change_taken_as_resolved": "4%"}, "mean coordination number": {"bar": "missed, with an error in a change of 13% (15% among films), against a bar of 10% and 69% for predicting no change", "least_change_taken_as_resolved": "17%"}}}, "atoms_in_the_cell": {"Al": 4, "N": 30, "O": 28, "Si": 29, "Sr": 9}, "density_g_per_cm3": 3.258, "youngs_modulus_gpa": 109.916, "mean_coordination": 4.714, "mean_bond_length_angstrom": 2.04, "formation_energy_ev_per_atom": -2.068, "static_dielectric_constant": 12.491, "refractive_index": 1.819, "tauc_gap_ev": 4.509, "bulk_modulus_gpa": 97.702, "shear_modulus_gpa": 41.873, "electronic_dielectric_constant": 3.227, "hse06_gap_between_levels_at_gamma_ev": 4.015, "failures": [], "structure_from_the_learned_potential": {"cubic_cell_side_angstrom": 10.988, "positions_angstrom": {"Al": [[2.014, 9.808, 4.201], [10.093, 1.56, 9.818], [10.212, 1.275, 1.974], [9.109, 4.167, 5.385]], "N": [[0.315, 9.398, 4.916], [5.47, 6.879, 4.867], [1.624, 9.101, 10.919], [2.31, 0.494, 1.092], [8.599, 4.458, 7.182], [9.72, 0.623, 3.902], [5.977, 0.458, 9.123], [5.006, 9.543, 4.551], [0.719, 2.36, 2.492], [0.793, 0.689, 9.739], [6.912, 9.852, 2.361], [3.78, 9.232, 9.039], [10.587, 3.319, 6.164], [5.047, 3.238, 10.513], [7.929, 8.234, 5.769], [0.414, 5.168, 8.115], [8.29, 3.145, 4.044], [6.583, 5.138, 2.689], [4.373, 4.4, 4.248], [3.62, 1.051, 9.473], [4.064, 6.884, 2.865], [2.077, 3.01, 5.103], [2.172, 2.937, 10.853], [0.631, 0.757, 6.274], [6.688, 0.944, 4.256], [2.696, 8.324, 5.195], [8.009, 9.373, 8.525], [1.776, 2.773, 7.967], [2.972, 5.123, 6.741], [2.887, 5.035, 9.443]], "O": [[3.098, 2.564, 2.55], [0.188, 7.125, 9.88], [9.158, 4.69, 1.777], [5.405, 8.404, 6.901], [6.706, 6.326, 7.326], [4.262, 9.817, 0.628], [10.094, 3.128, 9.019], [4.61, 0.32, 2.704], [2.239, 0.519, 4.06], [9.227, 10.595, 6.362], [1.602, 6.613, 1.235], [3.633, 4.96, 1.055], [10.693, 10.765, 1.113], [7.782, 5.584, 9.641], [9.333, 6.891, 8.083], [0.408, 6.646, 4.816], [7.87, 10.382, 10.926], [2.727, 9.332, 2.673], [0.75, 7.802, 7.241], [9.95, 2.26, 0.416], [3.767, 7.37, 0.042], [4.197, 10.8, 7.007], [6.078, 1.162, 0.64], [10.274, 7.842, 1.197], [8.987, 5.547, 4.246], [6.712, 10.526, 6.542], [8.208, 1.282, 1.964], [8.558, 1.063, 9.073]], "Si": [[4.168, 7.954, 4.302], [5.917, 10.586, 3.517], [8.064, 5.792, 8.069], [3.308, 6.522, 1.379], [1.012, 2.352, 6.39], [3.561, 4.077, 10.628], [8.065, 9.519, 6.84], [10.496, 10.926, 5.308], [1.038, 7.9, 5.518], [4.432, 10.743, 8.667], [2.106, 4.523, 8.057], [0.658, 7.75, 0.401], [10.947, 6.781, 8.264], [5.145, 1.584, 10.244], [2.035, 2.136, 1.359], [10.204, 3.996, 7.661], [1.983, 2.04, 3.708], [5.266, 9.867, 6.188], [3.236, 4.253, 5.388], [8.207, 1.427, 3.706], [5.256, 5.706, 3.615], [7.576, 10.754, 9.335], [8.15, 4.678, 3.078], [2.081, 1.849, 9.437], [6.515, 7.421, 6.075], [1.045, 10.717, 0.223], [7.203, 0.066, 1.262], [3.372, 8.909, 10.612], [3.478, 10.515, 1.868]], "Sr": [[0.09, 4.5, 10.818], [4.346, 6.71, 8.318], [7.605, 1.73, 6.744], [9.188, 8.347, 3.583], [0.372, 4.97, 3.309], [5.437, 2.728, 2.812], [8.4, 7.89, 10.539], [7.603, 3.649, 0.096], [1.582, 10.057, 7.768]]}}, "structure_relaxed_by_dft": {"cubic_cell_side_angstrom": 10.954, "positions_angstrom": {"Al": [[2.04, 9.757, 4.18], [10.04, 1.569, 9.772], [10.165, 1.262, 1.976], [9.03, 4.128, 5.422]], "N": [[0.346, 9.391, 4.908], [5.479, 6.835, 4.852], [1.62, 9.064, 10.894], [2.312, 0.49, 1.067], [8.543, 4.409, 7.215], [9.691, 0.622, 3.861], [5.953, 0.449, 9.068], [4.992, 9.486, 4.517], [0.728, 2.334, 2.488], [0.777, 0.687, 9.694], [6.915, 9.824, 2.338], [3.736, 9.194, 8.981], [10.586, 3.388, 6.115], [5.053, 3.236, 10.427], [7.917, 8.204, 5.767], [0.416, 5.169, 8.093], [8.223, 3.125, 4.077], [6.57, 5.101, 2.648], [4.474, 4.311, 4.301], [3.604, 1.058, 9.411], [4.043, 6.799, 2.88], [2.104, 3.003, 5.077], [2.174, 2.933, 10.806], [0.63, 0.798, 6.218], [6.641, 0.925, 4.265], [2.701, 8.273, 5.187], [8.039, 9.37, 8.498], [1.778, 2.781, 7.926], [2.968, 5.122, 6.707], [2.886, 5.045, 9.408]], "O": [[3.11, 2.557, 2.535], [0.159, 7.119, 9.864], [9.17, 4.641, 1.83], [5.394, 8.374, 6.872], [6.67, 6.285, 7.325], [4.268, 9.785, 0.594], [10.111, 3.148, 9.023], [4.612, 0.314, 2.672], [2.283, 0.498, 4.043], [9.23, 10.558, 6.324], [1.604, 6.568, 1.224], [3.655, 4.918, 1.05], [10.654, 10.72, 1.11], [7.762, 5.6, 9.665], [9.29, 6.868, 8.057], [0.357, 6.67, 4.769], [7.887, 10.407, 10.872], [2.752, 9.273, 2.652], [0.747, 7.78, 7.224], [9.904, 2.24, 0.421], [3.766, 7.339, 0.05], [4.19, 10.782, 6.956], [6.057, 1.164, 0.609], [10.249, 7.806, 1.231], [8.909, 5.519, 4.292], [6.697, 10.5, 6.52], [8.153, 1.311, 1.983], [8.493, 1.143, 9.001]], "Si": [[4.163, 7.896, 4.29], [5.903, 10.531, 3.492], [8.029, 5.769, 8.081], [3.303, 6.473, 1.378], [1.01, 2.384, 6.356], [3.563, 4.069, 10.571], [8.068, 9.51, 6.81], [10.466, 10.912, 5.272], [1.039, 7.884, 5.501], [4.402, 10.703, 8.623], [2.094, 4.53, 8.031], [0.66, 7.718, 0.415], [10.902, 6.765, 8.249], [5.129, 1.576, 10.183], [2.037, 2.133, 1.346], [10.176, 3.987, 7.647], [2.0, 2.017, 3.696], [5.257, 9.828, 6.146], [3.27, 4.227, 5.381], [8.171, 1.412, 3.738], [5.27, 5.655, 3.613], [7.577, 10.761, 9.275], [8.12, 4.643, 3.1], [2.065, 1.851, 9.39], [6.514, 7.381, 6.067], [1.035, 10.683, 0.21], [7.192, 0.082, 1.248], [3.355, 8.871, 10.565], [3.476, 10.474, 1.841]], "Sr": [[0.066, 4.495, 10.86], [4.311, 6.724, 8.274], [7.062, 1.871, 6.745], [9.223, 8.237, 3.613], [0.326, 4.869, 3.41], [5.446, 2.698, 2.732], [8.393, 7.913, 10.539], [7.605, 3.638, 0.103], [1.522, 10.05, 7.709]]}}, "run_times": ["melt and quench on the learned potential PET-MAD-S 1.6 (with VASP's single points, to correct its pressure), 6 runs (98 to 103 atoms): 5,888 to 8,820 s each on 4 vCPUs (AMD EPYC).", "r²SCAN+rVV10 relaxation in VASP, 6 runs (98 to 103 atoms): 323 to 2,345 s each on 16 vCPUs (AMD EPYC, Intel Xeon).", "r²SCAN response to a field in VASP, 4 runs (98 to 103 atoms): 818 to 1,138 s each on 16 vCPUs (AMD EPYC, Intel Xeon).", "r²SCAN+rVV10 force constants in VASP, 4 runs (98 to 103 atoms): 379 to 548 s each on 16 vCPUs (AMD EPYC).", "r²SCAN+rVV10 elastic constants in VASP, 6 runs (98 to 103 atoms): 486 to 1,141 s each on 16 vCPUs (AMD EPYC, Intel Xeon).", "HSE06 levels in VASP, 4 runs (98 to 103 atoms): 140 to 208 s each on 16 vCPUs (AMD EPYC, Intel Xeon).", "r²SCAN optical spectrum in VASP, 4 runs (98 to 103 atoms): 538 to 846 s each on 16 vCPUs (AMD EPYC, Intel Xeon)."]}